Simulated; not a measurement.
{"formula": "Sr2MgRuO6", "space_group": "C2/m", "property": "magnetic ground state among collinear orders", "method": {"name": "r²SCAN", "program": "dft", "known_error": "On oxides and halides that come out as metals without a U in our tests, it told rightly whether a magnet has a net moment or is an antiferromagnet in 25 of 44, and gave moments to 32 of 38 that have no magnetic order. Its competing phases and elements may have used one too. Put on one zero, their energies agreed within 0.13 meV per atom in nine of ten, but about one magnetic run in fifty ended in another state."}, "notes": ["The moments are spins alone, and a site's is that within a sphere whose radius is about 0.4 of its atom's shortest bond. That holds only a third to three quarters of a 4d or 5d ion's spin.", "A label such as O1 counts that element's sites, in the structure's order.", "The polarisation is averaged over about 0.1 eV.", "Without a U, r²SCAN can turn an insulating oxide or halide with moments into a metal.", "r²SCAN can give a metal moments that are too large, or that the real one lacks, and can choose the wrong order."], "caution": "Some of these results are doubtful; see the notes after them.", "values": {"magnetic_order": "ferromagnetic", "kind_of_order_is_decided_in_this_method": true, "net_moment_μB_per_formula_unit": 2.0, "magnetisation_T": 0.19, "site_moments_μB": {"Ru": 1.07, "O1": 0.07, "O2": 0.07}, "spin_polarisation_at_fermi_level_percent": 100, "whole_band_gap_of_the_insulating_spin_eV": 1.07, "list_of_orders": [{"order": "parallel spins", "energy_meV_per_magnetic_atom": 0}, {"order": "spins opposed in 1/5 of the Ru–Ru pairs at 5.55 Å and half at 5.58 Å", "energy_meV_per_magnetic_atom": 13.5}, {"order": "spins opposed in 2/5 of the Ru–Ru pairs at 5.55 Å and none at 5.58 Å", "energy_meV_per_magnetic_atom": 24}, {"order": "spins opposed in 2/5 of the Ru–Ru pairs at 5.55 Å and all at 5.58 Å", "energy_meV_per_magnetic_atom": 30}]}, "structure": {"cell": {"a": 9.608, "b": 5.546, "c": 5.578, "beta": 125.43}, "sites": [["Sr", "4i", 0.25, 0, 0.7489], ["Mg", "2a", 0, 0, 0], ["Ru", "2d", 0, 0.5, 0.5], ["O", "4i", 0.2581, 0, 0.2191], ["O", "8j", 0.0201, 0.2575, 0.2788]], "relaxed_in": "r²SCAN", "starting_structure": "a calculated one from the Alexandria database"}, "ground_state": {"method": "r²SCAN", "program": "dft", "energy_above_hull_meV_per_atom": 0}, "notes_on_the_results": {"notes": ["By their coarse meshes of k-points, the list's energies can be several meV off.", "The crystal's relaxation began in space group P2_1/c with 20 atoms in the primitive cell, and ended within 0.03 Å of the higher symmetry of space group C2/m.", "This is the lowest state found from ten collinear starts. The list's distances and energies, per Ru, are from rougher runs with fewer k-points, on the structure relaxed from parallel spins. With the two compared states relaxed and with the full k-points, the best other state of short period lies 32 meV per Ru higher. An order that turns over less often, as with two layers up and two down, lies closer to parallel spins, at +12.1 meV per Ru with the full k-points, but isn't counted as the best other state. The list leaves out further states, from +36 up.", "It is a half-metal, with its gap in the minority spin.", "The ground state leaves out spin–orbit coupling, which is strong on Ru, and can change or remove the moments, and with them the order and any gap."]}}